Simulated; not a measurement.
{"formula": "Ra3Y2O5Cl2", "space_group": "I4/mmm", "property": "refractive index and optical absorption", "method": {"name": "r²SCAN by independent particles, moved to HSE06's gap, without excitons, local fields, phonons or spin–orbit coupling", "program": "dft", "known_error": "In our tests on 54 crystals with direct gaps over 1.2 eV, it missed the refractive index measured below the gap by 3% on average, while Abbe numbers were about a quarter too high, and absorption near the edge was often only half the measured."}, "notes": ["Coordinates of k are in the reciprocal axes of the conventional cell.", "The remaining notes are on the crystal's structure and ground state.", "Nearly all the compounds of Ra from which the hull is built are copies of like elements' compounds, so a missing competing phase is likelier than usual.", "The gap in r²SCAN is typically 20 to 30% too narrow, by our tests."], "structure": {"cell": {"a": 4.473, "c": 25.457}, "sites": [["Ra", "2a", 0, 0, 0], ["Ra", "4e", 0, 0, 0.1615], ["Y", "4e", 0, 0, 0.4163], ["O", "2b", 0, 0, 0.5], ["O", "8g", 0, 0.5, 0.0946], ["Cl", "4e", 0, 0, 0.2964]], "relaxed_in": "r²SCAN", "starting_structure": "a guess, made by putting other elements into another crystal's structure, with its cell estimated from like compounds, by learned potentials and a fit to DFT's volumes"}, "values": {"refractive_index_at_long_wavelengths": 1.89, "electronic_permittivity": 3.57, "refractive_index_at_589_nm": 1.92, "birefringence_at_long_wavelengths": 0.005, "birefringence_at_589_nm": 0.005, "abbe_number": 41, "onset_of_direct_absorption_at_1_per_μm_eV": 5.8, "onset_above_band_gap_eV": 0.61, "onset_of_direct_absorption_at_10_per_μm_eV": 6.22, "direct_absorption_at_589_nm_per_μm": 0, "efficiency_of_an_ideal_solar_cell_0.5_μm_thick_by_direct_absorption_percent": 0.0}, "ground_state": {"method": "r²SCAN", "program": "dft", "energy_above_hull_meV_per_atom": 0, "magnetic_order": "none"}, "notes_on_the_results": {"notes": ["Every transition is moved up by 0.77 eV, which makes the least direct gap 5.25 eV, as in HSE06. The band gap in HSE06 is 5.18 eV, and without phonons nothing is absorbed between the two.", "The transition across r²SCAN's least direct gap, at the zone-boundary point k = (0, 0, 1), is forbidden or nearly so: its Kane energy 2|p|²/m is under 0.01 eV. The first transition at that point whose mean Kane energy is 1 eV or more lies 0.72 eV higher.", "Direct absorption that is under 1 per μm, but can still matter in a thick piece, begins at the least direct gap of 5.25 eV.", "Some polarisation reaches 1 per μm at 5.48 eV, and at 5.94 eV all of them do, a spread of 0.46 eV. By axis, it is first reached at 5.48 eV across c and 5.94 eV along c.", "Up to 12 eV, the mean ε₂, smoothed by 0.1 eV, has peaks of 5.0 at 7.5 eV, 5.5 at 9.2 eV and 4.0 at 10.7 eV.", "The onsets share the error of HSE06's gap. In our tests on crystals other than halides to which it gave 4 to 6 eV, HSE06 missed 14 measured band gaps by 0.4 eV on average, nearly always too narrow, and 28 edges of absorption by as much, either way."]}, "run_times": {"this_property": ["HSE06 single point with band energies (12 atoms, 25 k-points, bands at 4 k-points): 29 s on 16 vCPUs (Intel Xeon).", "r²SCAN single point with independent-particle optics, 2 runs (12 atoms, 100 k-points): 30 s (1 k-point for the optics, 51 empty bands) and 7.1 min (74 empty bands, k·p interpolation between the k-points) on 4 vCPUs (Intel Xeon).", "Together these used 38 vCPU-minutes."]}}